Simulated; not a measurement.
{"formula": "NaAg2IrCl6", "space_group": "R-3", "property": "band gap", "method": {"name": "HSE06, without phonons or spin–orbit coupling, but for the values that name the coupling", "program": "dft", "known_error": "We have no test on such crystals, and in our tests on nine compounds of Pd, Pt or Ir without moments, none an oxide, fluoride or chloride, HSE06 missed the measured gap by 0.3 eV on average, either way."}, "notes": ["If this gap lies between the filled and the empty d levels of Ir, excitations within that shell can absorb light far below it.", "The change that spin–orbit coupling makes to the gap is from HSE06 made self-consistent with it.", "Coordinates of k are in the reciprocal axes of the conventional cell."], "values": {"band_gap_eV": 3.49, "gap_type": "direct", "valence_top_at": "zone-boundary point k = (0, 0.5, 1)", "conduction_bottom_at": "zone-boundary point k = (0, 0.5, 1)", "least_direct_gap_eV": 3.49, "band_gap_with_spin_orbit_eV": 3.44, "least_direct_gap_with_spin_orbit_eV": 3.44}, "structure": {"cell": {"a": 6.692, "c": 17.795}, "sites": [["Na", "3a", 0, 0, 0], ["Ag", "6c", 0, 0, 0.2013], ["Ir", "3b", 0, 0, 0.5], ["Cl", "18f", 0.0239, 0.3001, 0.5756]], "relaxed_in": "r²SCAN", "starting_structure": "a calculated one from the Alexandria database"}, "ground_state": {"method": "r²SCAN", "program": "dft", "energy_above_hull_meV_per_atom": 22, "band_gap_eV": 2.31, "band_gap_with_spin_orbit_eV": 2.25, "magnetic_order": "none"}, "run_times": {"this_property": ["HSE06 single point with band energies (10 atoms, 50 k-points, bands at 2 k-points): 32 s on 16 vCPUs (Intel Xeon).", "HSE06 single point (10 atoms, 16 k-points): 9 s on 16 vCPUs (Intel Xeon).", "HSE06+SOC single point (10 atoms, 16 k-points): 47 s on 16 vCPUs (Intel Xeon).", "Together these used 23 vCPU-minutes."]}}